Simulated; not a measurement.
{"material": "Zn(0001) on TiO₂(101) (anatase structure)", "family": "metal films on oxides and halides", "design": {"metal": "Zn(0001)", "substrate": "anatase(101)"}, "interface": "Zn(0001) on TiO₂(101) (anatase structure)", "metal_structure": "hcp", "model": "A clean film on a clean face, at 0 K. It is strained to a common cell with at least six of its atoms to a layer, and never to a smaller one or a multiple of that, even where the two lattices match, so it usually meets the face at many different sites. The work of adhesion is the work to part them, or twice the metal's surface energy if that is less. The contact angle follows from it by the Young–Dupré equation.", "method": "r²SCAN+rVV10 with PAW at 450 eV, in the DFT code. The learned potential PET-MAD searched for the face's reconstruction and the film's placing, and DFT relaxed the lowest that it found, with the ceramic's lower half held and the film's outer layers rigid. There is no dipole correction. Each material's crystal and surface energy, and an insulator's band edges, were calculated once beforehand, and aren't among this design's timed runs.", "check_against_measurements": {"summary": "The work of adhesion was compared with published wetting, mostly read at second hand (Harding 1970, Ogino 1973, Li 1992, Gladkikh 2015, and others). Nearly all is of liquid drops, whose works were divided by 0.78, the median ratio of the liquids' measured tensions to the calculated surface energies. On 46 pairs, changes were 0.73 J/m² off, against 0.84 for predicting none, but changes of substrate alone were no better than predicting none, and Fe, Co and Ni on silica came out about 1 J/m² too low. So the least change is supported only for a change of metal. A single contact angle, fitted to all pairs, does better, at 0.60. Pairs that reacted in the laboratory were left out, though some are allowed here, such as Ti on MgO. The angle was not scored, and the height and the barrier are unchecked. Three pairs that were found later, on Y₂O₃ and BaTiO₃, were missed by 0.4 to 0.6 J/m², and leave those figures nearly as they are. Only 16 of the listed crystals were compared, so the rest are unchecked, as are films of Sb, Bi and compounds.", "properties": {"work of adhesion": {"bar": "missed, with an error in a change of 0.73 J/m² where at most 0.45 was allowed, and 73% of signs right where 80% were needed", "least_change_taken_as_resolved": "0.8 J/m²"}}, "failed": {"a work of adhesion's change between two substrates": "an error in a change of 0.68 J/m², against a bar of 0.45 and 0.60 for predicting no change"}}, "warnings": ["A barrier below about 1 eV may be no barrier at all, since r²SCAN's Fermi level stops near its own conduction edge, which lies up to 0.8 eV below HSE06's.", "There is no Hubbard U, and no spin unless the metal is a magnet, so electrons that pass to the oxide's cations are poorly described."], "work_of_adhesion_J_per_m2": 0.59, "work_to_part_J_per_m2": 0.59, "work_to_part_before_sides_relax_J_per_m2": 1.02, "work_to_part_by_PET_MAD_J_per_m2": 0.41, "given_back_as_sides_relax_J_per_m2": {"film": 0.25, "ceramic": 0.18}, "contact_angle_degrees": 89, "metal_surface_energy_J_per_m2": 0.58, "ceramic_surface_energy_mean_of_both_faces_J_per_m2": 0.91, "first_layer_above_highest_ceramic_atom_angstrom": 2.42, "first_layer_to_nearest_ceramic_atom": {"Zn–O": {"least_angstrom": 2.03, "mean_angstrom": 2.99, "film_atoms": 10, "film_atoms_near_the_least": 3, "near_means_within_angstrom": 0.35}, "Zn–Ti": {"least_angstrom": 3.17, "mean_angstrom": 3.75, "film_atoms": 10, "film_atoms_near_the_least": 4, "near_means_within_angstrom": 0.35}}, "in_the_top_angstrom_of_a_cell_of_the_bare_face": "2 O and 1 Ti", "area_angstrom2": 58.0, "film_principal_strains": [0.0438, -0.0628], "angle_as_laid_between_film_shortest_in_plane_bond_and_face_shortest_repeat_degrees": 11.8, "k_mesh": [5, 3, 1], "electron_barrier_with_HSE06_edges_eV": 0.12, "ceramic_HSE06_gap_on_its_mesh_eV": 3.67, "barrier_range_over_the_middle_atoms_eV": 0.27, "barrier_definition": "The bulk's HSE06 conduction edge, lined up on the electrostatic potential at the slab's middle atoms, less the slab's r²SCAN+rVV10 Fermi level. The range is the span of those atoms' line-ups. That span is between single sites of a thin, relaxed slab, and isn't the mean's error. In 173 test designs the innermost atoms alone moved the mean by at most about 0.25 eV.", "bulk_HSE06_and_r2SCAN_edges_seconds_on_16_CPUs": 140, "structure_relaxed_by_PET_MAD": {"cell_angstrom": [[-4.156, 3.543, 0.0], [-8.071, -7.086, 0.0], [0.0, 0.0, 30.273]], "elements": ["O", "O", "O", "Ti", "Ti", "Ti", "O", "O", "O", "O", "O", "O", "Ti", "Ti", "Ti", "O", "O", "O", "O", "O", "O", "Ti", "Ti", "Ti", "O", "O", "O", "O", "O", "O", "Ti", "Ti", "Ti", "O", "O", "O", "O", "O", "O", "Ti", "Ti", "Ti", "O", "O", "O", "O", "O", "O", "Ti", "Ti", "Ti", "O", "O", "O", "Zn", "Zn", "Zn", "Zn", "Zn", "Zn", "Zn", "Zn", "Zn", "Zn", "Zn", "Zn", "Zn", "Zn", "Zn", "Zn", "Zn", "Zn", "Zn", "Zn", "Zn", "Zn", "Zn", "Zn", "Zn", "Zn", "Zn", "Zn", "Zn", "Zn", "Zn", "Zn", "Zn", "Zn", "Zn", "Zn", "Zn", "Zn", "Zn", "Zn"], "positions_angstrom": [[-6.762, -1.533, 5.5], [-8.068, -5.076, 5.5], [-5.457, 2.01, 5.5], [-8.272, -0.976, 6.312], [-9.578, -4.518, 6.312], [-2.812, -0.976, 6.312], [-9.415, -2.567, 6.119], [-2.648, 0.976, 6.119], [-3.954, -2.567, 6.119], [-5.957, -3.84, 6.902], [-11.418, -3.84, 6.902], [-4.652, -0.298, 6.902], [-6.956, -5.484, 6.95], [-4.346, 1.602, 6.95], [-5.651, -1.941, 6.95], [-7.429, -1.286, 7.853], [-8.734, -4.829, 7.853], [-1.968, -1.286, 7.853], [-6.627, -5.606, 8.957], [-4.016, 1.48, 8.957], [-5.321, -2.063, 8.957], [-7.006, -1.443, 9.723], [-8.311, -4.986, 9.723], [-5.701, 2.1, 9.723], [-8.007, -3.086, 9.87], [-1.241, 0.457, 9.87], [-6.702, 0.457, 9.87], [-8.755, -0.798, 10.418], [-10.062, -4.34, 10.41], [-3.294, -0.8, 10.426], [-9.789, -2.429, 10.481], [-3.014, 1.112, 10.47], [-4.325, -2.433, 10.476], [-7.273, -5.369, 11.37], [-4.67, 1.718, 11.347], [-5.98, -1.833, 11.361], [-9.319, -2.616, 12.44], [-2.557, 0.965, 12.434], [-3.883, -2.612, 12.445], [-6.908, -5.534, 13.323], [-4.338, 1.591, 13.279], [-5.634, -1.95, 13.3], [-6.57, -3.629, 13.442], [-12.079, -3.607, 13.396], [-5.326, -0.05, 13.383], [-7.326, -1.332, 14.133], [-8.604, -4.898, 14.157], [-1.869, -1.317, 14.13], [-8.411, -2.954, 13.931], [-1.691, 0.625, 13.942], [-7.144, 0.619, 13.942], [-9.943, -2.463, 14.851], [-3.252, 1.159, 14.816], [-4.49, -2.285, 14.847], [-2.252, -0.772, 17.569], [-4.053, 0.999, 16.719], [-4.62, -1.584, 16.749], [-6.408, 0.221, 17.429], [-7.097, -2.194, 17.589], [-5.008, -4.024, 17.69], [-7.514, -4.649, 17.328], [-9.631, -2.875, 16.87], [-9.904, -5.33, 17.756], [-7.844, -7.226, 17.706], [-3.329, -0.038, 20.085], [-5.406, 1.705, 19.829], [-5.747, -0.749, 19.99], [-3.771, -2.39, 19.306], [-8.194, -1.388, 20.105], [-6.112, -3.234, 20.09], [-8.566, -3.906, 19.919], [-6.437, -5.716, 19.596], [-11.024, -4.617, 20.12], [-8.917, -6.416, 20.07], [-1.863, -0.464, 22.403], [-3.941, 1.307, 22.403], [-4.308, -1.173, 22.403], [-6.386, 0.599, 22.403], [-6.754, -1.881, 22.403], [-4.676, -3.653, 22.403], [-7.121, -4.361, 22.403], [-9.199, -2.59, 22.403], [-9.567, -5.07, 22.403], [-7.489, -6.841, 22.403], [-3.371, -0.11, 24.773], [-5.448, 1.662, 24.773], [-5.816, -0.818, 24.773], [-3.738, -2.59, 24.773], [-8.262, -1.527, 24.773], [-6.184, -3.298, 24.773], [-8.629, -4.007, 24.773], [-6.551, -5.778, 24.773], [-11.074, -4.716, 24.773], [-8.997, -6.487, 24.773]]}, "structure_relaxed_by_DFT": {"cell_angstrom": [[-4.156, 3.543, 0.0], [-8.071, -7.086, 0.0], [0.0, 0.0, 30.273]], "elements": ["O", "O", "O", "Ti", "Ti", "Ti", "O", "O", "O", "O", "O", "O", "Ti", "Ti", "Ti", "O", "O", "O", "O", "O", "O", "Ti", "Ti", "Ti", "O", "O", "O", "O", "O", "O", "Ti", "Ti", "Ti", "O", "O", "O", "O", "O", "O", "Ti", "Ti", "Ti", "O", "O", "O", "O", "O", "O", "Ti", "Ti", "Ti", "O", "O", "O", "Zn", "Zn", "Zn", "Zn", "Zn", "Zn", "Zn", "Zn", "Zn", "Zn", "Zn", "Zn", "Zn", "Zn", "Zn", "Zn", "Zn", "Zn", "Zn", "Zn", "Zn", "Zn", "Zn", "Zn", "Zn", "Zn", "Zn", "Zn", "Zn", "Zn", "Zn", "Zn", "Zn", "Zn", "Zn", "Zn", "Zn", "Zn", "Zn", "Zn"], "positions_angstrom": [[-6.762, -1.533, 5.5], [-8.068, -5.076, 5.5], [-5.457, 2.01, 5.5], [-8.272, -0.976, 6.312], [-9.578, -4.518, 6.312], [-2.812, -0.976, 6.312], [-9.415, -2.567, 6.119], [-2.648, 0.976, 6.119], [-3.954, -2.567, 6.119], [-5.957, -3.84, 6.902], [-11.418, -3.84, 6.902], [-4.652, -0.298, 6.902], [-6.956, -5.484, 6.95], [-4.346, 1.602, 6.95], [-5.651, -1.941, 6.95], [-7.429, -1.286, 7.853], [-8.734, -4.829, 7.853], [-1.968, -1.286, 7.853], [-6.627, -5.606, 8.957], [-4.016, 1.48, 8.957], [-5.321, -2.063, 8.957], [-7.006, -1.443, 9.723], [-8.311, -4.986, 9.723], [-5.701, 2.1, 9.723], [-8.007, -3.086, 9.87], [-1.241, 0.457, 9.87], [-6.702, 0.457, 9.87], [-8.76, -0.798, 10.415], [-10.065, -4.339, 10.412], [-3.296, -0.798, 10.431], [-9.782, -2.431, 10.498], [-3.008, 1.11, 10.491], [-4.319, -2.436, 10.497], [-7.28, -5.368, 11.367], [-4.675, 1.72, 11.346], [-5.983, -1.826, 11.357], [-9.326, -2.607, 12.443], [-2.564, 0.973, 12.442], [-3.89, -2.62, 12.45], [-6.918, -5.526, 13.304], [-4.35, 1.602, 13.263], [-5.64, -1.948, 13.283], [-6.586, -3.625, 13.453], [-12.095, -3.601, 13.416], [-5.337, -0.048, 13.408], [-7.336, -1.333, 14.123], [-8.616, -4.891, 14.146], [-1.886, -1.312, 14.109], [-8.42, -2.951, 13.938], [-1.704, 0.631, 13.956], [-7.15, 0.616, 13.956], [-9.947, -2.462, 14.847], [-3.266, 1.16, 14.814], [-4.504, -2.292, 14.836], [-2.249, -0.835, 17.395], [-4.114, 0.959, 16.675], [-4.66, -1.606, 16.735], [-6.515, 0.188, 17.317], [-7.135, -2.239, 17.469], [-5.011, -4.03, 17.617], [-7.516, -4.696, 17.298], [-9.658, -2.905, 16.851], [-9.93, -5.387, 17.686], [-7.852, -7.249, 17.623], [-3.33, -0.017, 19.905], [-5.407, 1.724, 19.755], [-5.752, -0.728, 19.855], [-3.738, -2.442, 19.377], [-8.189, -1.397, 19.986], [-6.127, -3.208, 19.967], [-8.571, -3.896, 19.814], [-6.458, -5.693, 19.661], [-11.026, -4.612, 20.017], [-8.927, -6.407, 19.978], [-1.854, -0.434, 22.314], [-3.932, 1.337, 22.314], [-4.299, -1.143, 22.314], [-6.377, 0.628, 22.314], [-6.745, -1.852, 22.314], [-4.667, -3.623, 22.314], [-7.112, -4.332, 22.314], [-9.19, -2.56, 22.314], [-9.558, -5.04, 22.314], [-7.48, -6.812, 22.314], [-3.362, -0.08, 24.684], [-5.44, 1.691, 24.684], [-5.807, -0.789, 24.684], [-3.729, -2.56, 24.684], [-8.252, -1.497, 24.684], [-6.175, -3.269, 24.684], [-8.62, -3.977, 24.684], [-6.542, -5.749, 24.684], [-11.066, -4.686, 24.684], [-8.988, -6.457, 24.684]]}, "run_times": ["search of a film's placings with PET-MAD (94 atoms): 93 s on 16 vCPUs (AMD EPYC).", "r²SCAN+rVV10 relaxation of a slab, 5 runs (40 to 94 atoms): 68 to 376 s each on 16 vCPUs (AMD EPYC).", "r²SCAN+rVV10 levels of a slab (94 atoms): 62 s on 16 vCPUs (AMD EPYC)."]}